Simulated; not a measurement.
{"formula": "Y3In3ZrSe8", "space_group": "R-3m", "property": "orbital make-up of the electronic states", "method": {"name": "r²SCAN+rVV10, with Löwdin's projections of the states", "program": "our DFT code", "known_error": "In our tests on 61 crystals, our DFT code and VASP agreed within 0.05 eV on a centre and 1 point on a share nine times in ten, but another choice of orbitals often changes a share by 10 to 60% of itself, and typically moves a centre by 0.1 eV, or by 0.3 for an early metal's d and 0.7 for a metal's p."}, "notes": ["Our DFT code projects the states on free atoms' orbitals, made orthogonal by Löwdin's method, and our own script averages over energy, so counts and shares are approximate.", "A shell's centre is the mean energy of the middle 80% of its filled states, over all its element's atoms, and its marks are the means around their 10% and 90% points. Its count includes its share of the bonds, so a formally empty shell has one too.", "Energies are from the valence-band top, and states are counted down to −17 eV. A shell may have gaps between its marks, so its centre is a mean and needn't be a level. Weight in a distant band can pull a mark far out, and the centre too.", "The shares of the highest filled and the lowest empty state are means over any states that are degenerate with them. Those within 0.3 eV can differ, since a flatter band nearby can outweigh that state.", "The rest of the states lies in shells that aren't named, such as most elements' outer s, or in no orbital, as between the atoms. Most metals' empty p shells aren't projected on, so their neighbours' counts and shares take in part of that weight.", "The d shell of Y is wide enough to take in part of the neighbours' states, so its weight in the filled states can be too high.", "These states are calculated without spin–orbit coupling, which would split In 5p and Se 4p."], "caution": "The crystal's structure or ground state is in some doubt; see the notes after the results.", "values": {"filled_shells": {"Y 4d": {"electrons_per_atom": 1.8, "centre_eV": null, "lower_mark_eV": null, "upper_mark_eV": -1.9}, "In 5s": {"electrons_per_atom": 1.8, "centre_eV": -3.78, "lower_mark_eV": -6.2, "upper_mark_eV": -1.2}, "In 5p": {"electrons_per_atom": 1.0, "centre_eV": null, "lower_mark_eV": null, "upper_mark_eV": -2.9}, "Zr 4d": {"electrons_per_atom": 2.6, "centre_eV": null, "lower_mark_eV": null, "upper_mark_eV": -1.9}, "Se 4p": {"electrons_per_atom": 4.6, "centre_eV": -3.44, "lower_mark_eV": -5.1, "upper_mark_eV": -2.0}}, "shares_within_0.3_eV_of_the_valence_band_top_percent": {"Se 4p": 60, "In 5s": 32, "Y 4d": 2, "Zr 4d": 1, "In 5p": 1, "the rest": 4}, "shares_within_0.3_eV_of_the_conduction_band_bottom_percent": {"Zr 4d": 48, "Y 4d": 33, "Se 4p": 10, "In 5p": 4, "In 5s": 1, "the rest": 5}, "shares_of_the_highest_filled_state_percent": {"Se 4p": 63, "In 5s": 33, "the rest": 3}, "shares_of_the_lowest_empty_state_percent": {"Zr 4d": 50, "Y 4d": 34, "In 5p": 7, "Se 4p": 5, "the rest": 5}}, "structure": {"cell": {"a": 8.073, "c": 22.926}, "sites": [["Y", "9d", 0.5, 0, 0.5], ["In", "9e", 0.5, 0, 0], ["Zr", "3b", 0, 0, 0.5], ["Se", "6c", 0, 0, 0.2372], ["Se", "18h", 0.1591, 0.8409, 0.5689]], "relaxed_in": "r²SCAN+rVV10", "starting_structure": "a calculated one from the Alexandria database"}, "ground_state": {"method": "r²SCAN+rVV10", "program": "our DFT code", "energy_above_hull_meV_per_atom": 34, "magnetic_order": "none"}, "notes_on_the_results": {"notes": ["Part of Y 4d lies far down, among the s bands, which pull its lower mark down to −12.1 eV, and can pull its centre too, which comes out at −4.28 eV, so neither is given as a value.", "Part of In 5p lies far down, among the s bands, which pull its lower mark down to −13.5 eV, and can pull its centre too, which comes out at −5.67 eV, so neither is given as a value.", "Part of Zr 4d lies far down, among the s bands, which pull its lower mark down to −9.6 eV, and can pull its centre too, which comes out at −3.83 eV, so neither is given as a value.", "The remaining notes are on the crystal's structure and ground state.", "In r²SCAN+rVV10, a gap as narrow as this crystal's is often half the real one, or less."]}, "run_times": {"this_property": ["Our DFT code, r²SCAN+rVV10 single point with density of states (15 atoms, 5×5×5 k-mesh, 9×9×9 k-mesh for the density of states): 44 s on 16 vCPUs (AMD EPYC)."]}}